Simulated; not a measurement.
{"formula": "CaZnO2", "space_group": "Pnma", "property": "spin–orbit splittings at the band edges", "method": {"name": "r²SCAN with spin–orbit coupling", "program": "dft", "known_error": "In our tests on 11 semiconductors with no atom heavier than tellurium, r²SCAN's split-off energies were typically 5% under the measured ones (in Carrier and Wei, arXiv:cond-mat/0403409), while its gaps are usually too narrow, and its spin splittings have had only one test against measurement (Sakano et al., arXiv:1205.3005)."}, "notes": ["The bands, and so the gap, were made self-consistent with spin–orbit coupling, with no atom moved.", "The crystal has an inversion, which with time reversal keeps every level twofold, so no band's spins are split.", "Coordinates of k are in the reciprocal axes of the conventional cell.", "The remaining notes are on the crystal's structure and ground state.", "The gap in r²SCAN is typically 20 to 30% too narrow, by our tests."], "structure": {"cell": {"a": 5.58, "b": 3.183, "c": 10.71}, "sites": [["Ca", "4c", 0.126, 0.25, 0.1416], ["Zn", "4c", 0.3699, 0.25, 0.8886], ["O", "4c", 0.1077, 0.25, 0.7446], ["O", "4c", 0.2472, 0.25, 0.4802]], "relaxed_in": "r²SCAN", "starting_structure": "a calculated one from the Alexandria database"}, "values": {"r²SCAN_gap_without_the_coupling_eV": 2.69, "r²SCAN_gap_with_the_coupling_eV": 2.69, "valence_top_at": "near k = (0, 0.31, 0)", "conduction_bottom_at": "Γ", "valence_spin_splitting_meV": 0, "valence_spin_splitting_coefficient_α_eV_Å": 0, "conduction_spin_splitting_meV": 0, "conduction_spin_splitting_coefficient_α_eV_Å": 0}, "ground_state": {"method": "r²SCAN", "program": "dft", "energy_above_hull_meV_per_atom": 34, "magnetic_order": "none"}, "notes_on_the_results": {"notes": ["Without the coupling, neither edge is a threefold level that lies clear of the other bands, so no split-off energy is given."]}, "run_times": {"this_property": ["r²SCAN+SOC single point with band energies (16 atoms, 60 k-points, with a search for the band edges): 1.7 min on 16 vCPUs (AMD EPYC)."]}}